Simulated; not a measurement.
{"property": "how strain changes a hop's barrier", "host": "3C-SiC", "formula": "SiC", "defect": "an interstitial Li", "symbol": "Li_i", "method": "Plane-wave PAW DFT in our DFT code, in a supercell of 256 sites with one k-point away from Γ, Gaussian smearing of 0.01 eV and no symmetry, at 0 K and without vibrations, dispersion or spin–orbit coupling. The starts are the lowest form and the highest saddle of the lowest path for long-range travel that a search with elastic bands had found in r²SCAN, without strain and with an older build. r²SCAN relaxed the atoms to 0.005 eV/Å without strain, and to 0.01 at each strain of the series. The saddle, to twice those forces, came from a minimum-mode search that tested its curvature and order once but not its ends, and was mostly followed by relaxations across that mode and our own Newton steps along it. HSE06 and PBEsol each moved the atoms again, without strain. Each method has its own lattice and elastic constants, and its cutoff's middle is 450 eV in r²SCAN, 390 eV in HSE06 and 390 eV in PBEsol. Each relaxed cell was searched for lower electronic states. A strained one starts from the unstrained structure and magnetic order, so another form may come lower under strain. Dipoles come from the stress less the perfect supercell's, averaged over the defect's own symmetry. Charged formation energies have Kumagai and Oba's correction, with r²SCAN's static permittivity and its slope in the strain. Their dipoles take the band edge's own slope, in place of the program's estimated offset. A barrier is a plain difference of energies.", "known_error": "This kind missed its check against measurements. The main methods missed five measured migration volumes, all small, by 93% of their mean size on average. Only one was in a host with a gap, germanium, where r²SCAN has the right sign but over twice the size. No saddle's anisotropy was checked. A migration volume can depend on the supercell's size, mostly in oxides and Ge. In r²SCAN a larger supercell changed 13 of 77 migration volumes by over 10% and 0.5 Å³, with a median of 19% among those. Ten of them were among the 32 in oxides, and two among the five in Ge.", "definitions": "Strain and stress are positive in tension. The conventional cell's a lies along x and its b in the plane of x and y, and tensors are listed as xx, yy, zz, yz, xz and xy. The elastic dipole is minus the formation energy's slope in the strain, with the atoms' chemical potentials fixed. The relaxation volume is that energy's slope in the pressure, where 1 Å³ is 6.24 meV/GPa. It's the crystal's change of volume at a fixed number of sites. An atom's listed neighbours are only its nearest, and may leave out bonds that are over about a tenth longer. A charged defect's values depend on where its electrons go, and have the Fermi level tied to the valence band's top unless they name the conduction band. Where a strain splits either edge, dipoles and slopes take its mean. The barrier is the saddle's energy over the lowest form's, which needn't lie beside it, and leaves out the defect's formation. The migration dipole is the saddle's less the mean over the lowest form's orientations, and a positive migration volume means that pressure raises the barrier. Under biaxial strain the crystal is a film on the named plane with a free face, and under uniaxial stress a bar along the named direction with free sides, both by linear elasticity. Slopes are for the printed orientation under each equivalent plane or direction. The series takes at each sign the one that lowers the energy most, as if the defect could turn, and does so for the form and the saddle separately, so it gives the easiest copy of this hop, which needn't be enough for long-range travel. The barrier's slopes hold only while a strain splits the lowest form's orientations by less than kT.", "notes": ["This charge needn't be the stable one at a given Fermi level."], "host_crystal": {"space_group": "F-43m", "a_b_c_Å": {"r²SCAN": [4.357, 4.357, 4.357], "HSE06": [4.349, 4.349, 4.349], "PBEsol": [4.356, 4.356, 4.356]}, "volume_per_atom_Å3": {"r²SCAN": 10.34, "HSE06": 10.28, "PBEsol": 10.33}, "bulk_modulus_GPa": {"r²SCAN": 226, "HSE06": 232, "PBEsol": 221}, "elastic_constants_in_r²SCAN_GPa": {"C11": 413, "C12": 133, "C44": 260}, "band_gap_eV": {"r²SCAN": 1.72, "HSE06": 2.22, "PBEsol": 1.24}, "gap_under_pressure_meV_per_GPa": {"r²SCAN": -2.8, "HSE06": -2.6, "PBEsol": -4.0}}, "lowest_form": {"charge": 1, "net_spin_μB": 0, "structure_in_r²SCAN": {"point_group_within_0.04_Å": "-43m", "in_words": "One Li lies between the sites, with 4 C at 1.89 Å and 6 Si at 2.27 Å.", "nearest_atoms_Å": ["Li 0.00 0.00 0.00", "C -1.09 -1.09 -1.09", "C 1.09 1.09 -1.09", "C 1.09 -1.09 1.09", "C -1.09 1.09 1.09", "Si 0.00 0.00 2.27", "Si 0.00 0.00 -2.27", "Si 0.00 -2.27 0.00", "Si 2.27 0.00 0.00", "Si -2.27 0.00 0.00", "Si 0.00 2.27 0.00"]}, "Bader_charges_and_volumes_in_r²SCAN": "Li +0.81 e and 2.0 Å³; the perfect host's C -2.89 e and 16.4 Å³; the perfect host's Si +2.89 e and 4.2 Å³", "elastic_dipole_eV": {"r²SCAN": [7.0, 7.0, 7.0, 0.0, 0.0, 0.0], "HSE06": [6.7, 6.7, 6.7, 0.0, 0.0, 0.0], "PBEsol": [6.7, 6.7, 6.7, 0.0, 0.0, 0.0]}, "relaxation_volume_Å3": {"r²SCAN": 4.9, "HSE06": 4.6, "PBEsol": 4.9}, "relaxation_volume_with_the_Fermi_level_at_the_conduction_band_Å3": {"r²SCAN": 4.5, "HSE06": 4.2, "PBEsol": 4.2}}, "saddle": {"charge": 1, "net_spin_μB": 0, "structure_in_r²SCAN": {"point_group_within_0.04_Å": "3m", "in_words": "One Li lies between the sites, with 3 C at 1.86 Å and 3 Si at 1.98 Å.", "nearest_atoms_Å": ["Li 0.00 0.00 0.00", "C 0.45 0.45 -1.75", "C 0.45 -1.75 0.45", "C -1.75 0.45 0.45", "Si -0.72 -0.72 1.70", "Si 1.70 -0.72 -0.72", "Si -0.72 1.70 -0.72"]}, "Bader_charges_and_volumes_in_r²SCAN": "Li +0.80 e and 2.2 Å³", "elastic_dipole_eV": {"r²SCAN": [9.2, 9.2, 9.2, -3.2, -3.2, -3.2], "HSE06": [8.9, 8.9, 8.9, -3.2, -3.2, -3.2], "PBEsol": [8.9, 8.9, 8.9, -3.0, -3.0, -3.0]}, "relaxation_volume_Å3": {"r²SCAN": 6.5, "HSE06": 6.2, "PBEsol": 6.5}, "relaxation_volume_with_the_Fermi_level_at_the_conduction_band_Å3": {"r²SCAN": 6.1, "HSE06": 5.8, "PBEsol": 5.8}}, "hop": {"largest_moves_between_its_ends": "Li by (1.1, 1.1, 1.1) Å", "barrier_eV": {"r²SCAN": 2.02, "HSE06": 2.02, "PBEsol": 1.93}, "migration_dipole_eV": {"r²SCAN": [2.3, 2.3, 2.3, -3.2, -3.2, -3.2], "HSE06": [2.2, 2.2, 2.2, -3.2, -3.2, -3.2], "PBEsol": [2.2, 2.2, 2.2, -3.0, -3.0, -3.0]}, "migration_volume_Å3": {"r²SCAN": 1.6, "HSE06": 1.5, "PBEsol": 1.6}, "slopes_of_the_barrier": {"meV_per_%_of_biaxial_strain": {"(0 0 1), (0 1 0), (1 0 0)": {"r²SCAN": -31, "HSE06": -30, "PBEsol": -29}}, "meV_per_%_of_strain_under_uniaxial_stress": {"[1 1 0], [0 1 1], [1 0 1]": {"r²SCAN": 14, "HSE06": 14, "PBEsol": 13}, "[1 -1 0], [1 0 -1], [0 1 -1]": {"r²SCAN": -46, "HSE06": -46, "PBEsol": -44}}}, "classical_rates_with_an_assumed_prefactor_of_1e13_per_s": {"at_400_°C": {"log10_of_hops_per_s": {"r²SCAN": -2.1, "HSE06": -2.1, "PBEsol": -1.4}, "factor_at_1_GPa_of_pressure": {"r²SCAN": 0.84, "HSE06": 0.85, "PBEsol": 0.84}, "range_of_the_methods_in_decades": 0.7}, "at_1000_°C": {"log10_of_hops_per_s": {"r²SCAN": 5.0, "HSE06": 5.0, "PBEsol": 5.4}, "factor_at_1_GPa_of_pressure": {"r²SCAN": 0.91, "HSE06": 0.92, "PBEsol": 0.91}, "range_of_the_methods_in_decades": 0.4}}}, "agreement_of_the_methods": "Each of the defect's volumes and slopes has 3 methods. Of the 8 that aren't close to zero, they agree on every sign, and their range is a median 6% of the largest size. With r²SCAN in VASP at 600 eV, on the same lattice, elastic constants and k-points, the migration volume is 1.6 Å³ against 1.6, which differs by 0% of the host's volume per atom. Its dipole's components change by up to 0.0 eV and its principal values by 0.1, of at most 5.5.", "series_in_r²SCAN": {"hydrostatic_pressure": {"volume_change_%": [-1.5, 0.0, 1.5], "pressure_GPa": [3.5, 0.0, -3.29], "lowest_form": {"mean_distance_from_Li_to_its_4_nearest_C_Å": [1.881, 1.891, 1.9]}, "saddle": {"mean_distance_from_Li_to_its_3_nearest_C_Å": [1.851, 1.863, 1.875]}, "barrier_eV": [2.058, 2.023, 1.989]}, "biaxial_strain_on_(0 0 1)_unless_another_is_named": {"strain_%": [-2.0, -1.0, 0.0, 1.0, 2.0], "stress_GPa": [-9.86, -4.76, 0.0, 4.44, 8.59], "volume_change_per_unit_strain": 1.35, "lowest_form": {"mean_distance_from_Li_to_its_4_nearest_C_Å": [1.873, 1.882, 1.891, 1.899, 1.908]}, "saddle": {"mean_distance_from_Li_to_its_3_nearest_C_Å": [1.842, 1.853, 1.863, 1.874, 1.885]}, "barrier_eV": [2.075, 2.052, 2.023, 1.99, 1.951]}, "uniaxial_stress_along_[1 1 0]_unless_another_is_named": {"strain_%": [-1.0, 0.0, 1.0], "stress_GPa": [-5.02, 0.0, 4.75], "volume_change_per_unit_strain": 0.72, "lowest_form": {"mean_distance_from_Li_to_its_4_nearest_C_Å": [1.886, 1.891, 1.895]}, "saddle": {"direction": ["[1 1 0]", null, "[1 -1 0]"], "mean_distance_from_Li_to_its_3_nearest_C_Å": [1.861, 1.863, 1.872]}, "barrier_eV": [2.008, 2.023, 1.977]}}, "run_times": ["r²SCAN relaxation and search for lower states of the perfect supercell, in our DFT code (256 atoms): 128 s on 8 vCPUs (AMD EPYC).", "r²SCAN relaxation and search for lower states, in our DFT code (257 atoms): 218 s on 8 vCPUs (AMD EPYC).", "r²SCAN relaxations and searches for lower states under strain of the perfect supercell, in our DFT code, 4 runs (256 atoms): 185 to 391 s each on 8 vCPUs (AMD EPYC).", "r²SCAN relaxations and searches for lower states under strain, in our DFT code (257 atoms): 872 s on 8 vCPUs (AMD EPYC).", "r²SCAN saddle search and search for lower states, in our DFT code (257 atoms): 612 s on 8 vCPUs (AMD EPYC).", "r²SCAN saddle searches and searches for lower states under strain, in our DFT code (257 atoms): 1,253 s on 8 vCPUs (AMD EPYC).", "HSE06 relaxation and search for lower states of the perfect supercell, in our DFT code (256 atoms): 32 s on one H200.", "HSE06 relaxation and search for lower states, in our DFT code (257 atoms): 32 s on one H200.", "HSE06 saddle search and search for lower states, in our DFT code (257 atoms): 33 s on one H200.", "PBEsol relaxation and search for lower states of the perfect supercell, in our DFT code (256 atoms): 73 s on 8 vCPUs (AMD EPYC).", "PBEsol relaxation and search for lower states, in our DFT code (257 atoms): 110 s on 8 vCPUs (AMD EPYC).", "PBEsol saddle search and search for lower states, in our DFT code (257 atoms): 111 s on 8 vCPUs (AMD EPYC)."]}